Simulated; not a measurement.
{"formula": "RbLiF2", "space_group": "C2/c", "property": "surface energy and band edges", "of": {"face": "(1 1 0)", "termination": "Li, with F at 0.35 Å beneath it as cut"}, "method": {"name": "r²SCAN on a slab, with HSE06 for the band edges that are marked so", "program": "dft", "known_error": "In our tests on ten faces, ionisation energies were on average 0.4 eV off in HSE06 and 0.8 in r²SCAN, and up to 1.1 and 1.7 too low (MgO), and seven faces' affinities 0.3 and 0.4 eV off on average, and up to 0.9 and 1.2; the surface energy is untested."}, "notes": ["The band edges are the crystal's own, and leave out the face's states in the gap.", "The cut breaks 20.5 Rb–F (2.93 to 3.09 Å) and 8.2 Li–F (1.83 to 1.87 Å) bonds per nm², for the two new faces together.", "The slab is bare and stoichiometric. A learned potential (PET-OMat) chose its cut and starting positions, from which r²SCAN relaxed it, with its middle held. A reconstruction may have been missed.", "The remaining notes are on the crystal's structure and ground state.", "The gap of a halide in r²SCAN is typically 25 to 35% too narrow, by our tests."], "caution": "Some of these results are doubtful; see the notes after them.", "structure": {"cell": {"a": 5.784, "b": 11.101, "c": 7.797, "beta": 96.1}, "sites": [["Rb", "8f", 0.2322, 0.0909, 0.4319], ["Li", "8f", 0.2429, 0.1982, 0.8608], ["F", "4e", 0, 0.3139, 0.25], ["F", "4e", 0, 0.8862, 0.25], ["F", "8f", 0.2096, 0.3607, 0.9159]], "relaxed_in": "r²SCAN", "starting_structure": "a calculated one from the Materials Project", "slab": {"atoms": 48, "thickness_A": 15.3, "surface_cell": {"a": 6.26, "b": 7.8, "gamma": 87.2}}}, "values": {"surface_energy_J_per_m2": 0.43, "ionisation_energy_eV": 7.24, "electron_affinity_eV": -0.07, "ionisation_energy_hse06_eV": 8.31, "electron_affinity_hse06_eV": -0.27, "filled_surface_states_above_valence_top_eV": 0.47, "tensile_surface_stress_averaged_over_directions_N_per_m": 0.3, "outer_atoms_move_out_from_slab_middle_A": {"Li": -0.34}}, "ground_state": {"method": "r²SCAN", "program": "dft", "energy_above_hull_meV_per_atom": 4, "magnetic_order": "none"}, "notes_on_the_results": {"notes": ["Relaxing forms new Li–F bonds of 1.79 Å in place of severed ones.", "It moves F atoms by up to 1.2 Å, so the values are of a face that has rearranged, and may no longer end as it was cut.", "The slab's lowest empty level lies 0.6 eV below the crystal's conduction band. It isn't counted as a state of the face, since it is bound by under 0.7 eV, if at all, and so probably spreads into the vacuum.", "The gap is wider than any in our tests, so the band edges may be off by more than in those.", "Another cut of this face gives 0.43 J/m²."]}, "run_times": {"this_property": ["The learned potential PET-OMat, first guess at the structure, which DFT may not use (16 atoms): 11 s on 4 vCPUs (AMD EPYC).", "The learned potential PET-OMat, screening and relaxations of candidate slabs, 3 runs (at most 128 atoms): from 81 s (1 face) to 10 min (14 faces) on 16 vCPUs (AMD EPYC), summing to 13 min.", "r²SCAN relaxation in a fixed cell, 10 runs (9 k-points, cell with vacuum): from 10 s (32 atoms, 5 steps) to 36 s (48 atoms, 8 steps) on 16 vCPUs (AMD EPYC), summing to 3.1 min.", "r²SCAN single point, 10 runs: from 14 s (16 atoms, 4×4×4 k-mesh) to 42 s (32 atoms, 12 k-points, cell with vacuum) on 4 vCPUs (AMD EPYC), summing to 3.6 min.", "r²SCAN single point, 8 runs (cell with vacuum): from 12 s (32 atoms, 12 k-points) to 20 s (48 atoms, 16 k-points) on 16 vCPUs (AMD EPYC), summing to 2.1 min.", "r²SCAN single point with band energies, 5 runs (48 atoms, cell with vacuum): from 37 s (12 k-points, bands at 20 k-points) to 49 s (12 k-points, bands at 29 k-points) on 16 vCPUs (AMD EPYC), summing to 3.5 min.", "r²SCAN single point with band energies, 2 runs (16 atoms, bands at 1 k-point): 7 s (24 k-points) and 8 s (30 k-points) on 4 vCPUs (AMD EPYC).", "HSE06 single point with band energies (16 atoms, 24 k-points, bands at 2 k-points): 11 s on 16 vCPUs (AMD EPYC).", "HSE06 single point, 5 runs (32 atoms, cell with vacuum): from 24 s to 28 s (both of those: 6 k-points) on 16 vCPUs (AMD EPYC), summing to 2.1 min.", "Together these used 6.6 vCPU-hours.", "These runs were for 5 cuts of its faces together."]}}